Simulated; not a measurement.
{"formula": "CuMg2O3", "space_group": "Immm", "property": "magnetic ordering temperature, exchange couplings and magnons", "method": {"name": "r²SCAN linear response, with a classical Monte Carlo", "program": "The DFT code and UppASD 6.0.2", "known_error": "On insulators it came within a fifth of the measured ordering temperature for 10 of 16 in our first test, but within a quarter for only 3 of 11 in a second, where it gave 0.5 to 5 times the measured one."}, "notes": ["The spins are turned slightly, with all the electrons free to relax, and the energy is mapped on E = −Σ J e·e over pairs of unit vectors, so a positive J favours parallel spins.", "The magnons are from linear spin-wave theory without anisotropy.", "The response is on a k-mesh of 288 points, with 132 empty bands and a smearing of 0.05 eV.", "The response leaves out the U with which the crystal was relaxed.", "The Curie–Weiss temperature is much rougher than an ordering temperature, and can have the wrong sign where couplings compete.", "A coupling's neighbours are the number of such pairs that an atom of its first site has, on average.", "With the same couplings, quantum spins S would have mean-field and Curie–Weiss temperatures (S + 1)/S times as large as these classical ones.", "On Cu, r²SCAN's magnons are probably too high, as Sr₂CuO₂Cl₂'s are by over half.", "The remaining notes are on the crystal's structure and ground state.", "In our tests on ten oxides and oxychlorides of divalent Cu, the gap in r²SCAN with a U missed measured ones by 0.4 eV on average, and was from 1.0 too narrow to 0.4 too wide.", "r²SCAN+U can choose the wrong magnetic order, or give one to a crystal that really has none."], "caution": "Some of these results are doubtful; see the notes after them.", "values": {"neel_temperature_K": null, "mean_field_temperature_K": 442, "curie_weiss_temperature_K": -366, "model_keeps_the_order": true, "magnon_bandwidth_meV": 331, "fastest_magnon_speed_km_per_s": 190, "slowest_magnon_speed_km_per_s": 6.4, "mean_spins_with_what_they_induce_μB": {"Cu": 0.75}, "chief_couplings": [{"pair": "Cu–Cu", "distance_Å": 3.04, "neighbours": 2, "spins": "parallel", "J_meV": 1.1}, {"pair": "Cu–Cu", "distance_Å": 4.06, "neighbours": 2, "spins": "opposed", "J_meV": -52.0}, {"pair": "Cu–Cu", "distance_Å": 6.75, "neighbours": 8, "spins": "half opposed", "J_meV": 0.19}, {"pair": "Cu–Cu", "distance_Å": 8.12, "neighbours": 2, "spins": "parallel", "J_meV": 3.8}]}, "structure": {"cell": {"a": 3.038, "b": 4.06, "c": 9.089}, "sites": [["Cu", "2a", 0, 0, 0], ["Mg", "4i", 0, 0, 0.3325], ["O", "2d", 0.5, 0, 0.5], ["O", "4j", 0.5, 0, 0.1726]], "relaxed_in": "r²SCAN+U (U = 3 eV on Cu)", "starting_structure": "a calculated one from the Open Quantum Materials Database"}, "ground_state": {"method": "r²SCAN+U", "program": "dft", "energy_above_hull_meV_per_atom": 66, "magnetic_order": "antiferromagnetic"}, "notes_on_the_results": {"notes": ["In this calculation it is an insulator. That is judged on a k-mesh, between whose points so narrow a gap may close.", "All of one atom's couplings add up to: Cu +114 meV. In such a sum each counts as positive where it favours this order. The model fades them out between 7 and 14 Å, and each sum is of the faded ones, though the chief couplings are given whole. In the model, parallel spins lie 104 meV per spin above this order, with the structure held.", "In the model this order is stable against every small turn, so no spiral, canting or other order lies lower.", "In a classical Monte Carlo (UppASD) it orders at 74 K, against 442 K in mean field. Its couplings of over a twentieth of the strongest join the spins only into chains. The Monte Carlo's figure then rests on what little holds the order together, and on the shape of the sample that was simulated, so it isn't given as a value. Whether and where the real crystal orders would also depend on quantum fluctuations and on the anisotropy, which is left out."]}, "run_times": {"this_property": ["r²SCAN single point (12 atoms, 144 k-points, spin-polarised, light settings): 16 s on 4 vCPUs (AMD EPYC).", "r²SCAN single point with exchange couplings (12 atoms, 288 k-points, spin-polarised): 4.0 min on 16 vCPUs (AMD EPYC).", "UppASD, classical Heisenberg Monte Carlo temperature scan with the model's ground state and spin waves (2 spins and 208 couplings per cell, supercells of some thousands of spins): 17 s on 16 vCPUs (Intel Xeon).", "Together these used 69 vCPU-minutes."]}}